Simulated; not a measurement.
{"formula": "Hg2GeSe4", "space_group": "I-4", "property": "refractive index and optical absorption", "method": {"name": "r²SCAN+rVV10 by independent particles, moved to HSE06's gap, without excitons, local fields, phonons or spin–orbit coupling", "program": "dft", "known_error": "In our tests on 54 crystals with direct gaps over 1.2 eV, it missed the refractive index measured below the gap by 3% on average, while Abbe numbers were about a quarter too high, and absorption near the edge was often only half the measured."}, "notes": ["If p, d or f levels of Hg form a band edge, spin–orbit coupling mixes them, which can shrink the spread between polarisations.", "The onsets share the error of HSE06's gap. In our tests on 150 semiconductors to which it gave 1 to 4 eV, HSE06 missed the measured gap by 0.3 eV on average, and was up to about 1 eV too narrow in ionic ones.", "The remaining notes are on the crystal's structure and ground state.", "Without spin–orbit coupling, a narrow gap in r²SCAN+rVV10 of a compound of Sb, Te, Hg or Tl can be too wide as well as too narrow.", "With spin–orbit coupling a gap in r²SCAN+rVV10 is usually too narrow, so it needn't be nearer the real one than the gap without."], "caution": "Some of these results are doubtful; see the notes after them.", "structure": {"cell": {"a": 5.723, "c": 11.285}, "sites": [["Hg", "2a", 0, 0, 0], ["Hg", "2c", 0, 0.5, 0.25], ["Ge", "2b", 0, 0, 0.5], ["Se", "8g", 0.1909, 0.2611, 0.632]], "relaxed_in": "r²SCAN+rVV10", "starting_structure": "a measured one from the Crystallography Open Database"}, "values": {"refractive_index_at_long_wavelengths": 3.0, "electronic_permittivity": 9.01, "refractive_index_at_589_nm": 3.39, "refractive_index_at_589_nm_by_polarisation": {"across c": 3.43, "along c": 3.32}, "birefringence_at_long_wavelengths": 0.085, "birefringence_at_589_nm": 0.112, "abbe_number": null, "onset_of_direct_absorption_at_1_per_μm_eV": 1.29, "onset_above_band_gap_eV": 0.05, "onset_of_direct_absorption_at_10_per_μm_eV": 2.42, "direct_absorption_at_589_nm_per_μm": 6.2, "efficiency_of_an_ideal_solar_cell_0.5_μm_thick_by_direct_absorption_percent": 31.1}, "measured": ["The measured optical gap is 1.17 eV, at an unstated temperature, by diffuse reflectance, taken here to be of the form with space group I-4 (Guo et al.).", "A measured optical gap includes the effect of vibrations, which usually narrow it, by as much as 1 eV in the widest gaps. The exciton's binding lowers it too, and only some calculations include that. It can lie above a calculated one where the gap is indirect or forbidden, or where it is read from a Tauc plot, which depends on the kind of transition that is assumed."], "ground_state": {"method": "r²SCAN+rVV10", "program": "dft", "energy_above_hull_meV_per_atom": 0, "magnetic_order": "none"}, "notes_on_the_results": {"notes": ["Every transition is moved up by 0.47 eV, which makes the least direct gap 1.24 eV, as in HSE06. That is also its band gap.", "The transition across r²SCAN+rVV10's least direct gap, at Γ, is allowed: its Kane energy 2|p|²/m is 5.39 eV, as a mean over polarisations (8.1 across c and 0.00 along c). That is summed over the 2 transitions within about 0.03 eV of the lowest. Another strong transition lies only 0.09 eV higher, and isn't counted.", "Some polarisation reaches 1 per μm at 1.27 eV, and at 1.35 eV all of them do, a spread of 0.08 eV. By axis, it is first reached at 1.27 eV across c and 1.35 eV along c.", "Up to 8 eV, the mean ε₂, smoothed, has peaks of 12 at 3.5 eV, 8.9 at 4.5 eV, 8.2 at 5.3 eV and 8.2 at 6.6 eV.", "Light of 589 nm lies above the direct gap, so the index there is the real part of a complex one, which we haven't tested and which can change fast with the wavelength. The mean index rises by 0.3865 from 656 to 486 nm, for an Abbe number of 6.2, which doesn't count, since the crystal absorbs at or near those wavelengths.", "Sunlight (AM1.5G) offers 37.9 mA/cm² above the band gap of 1.24 eV, of which a film 500 nm thick on a mirror, with no reflection at its front, absorbs 35.7. With only the radiative loss of a perfect absorber with that gap, a film's efficiency would be 31.1%.", "Spin–orbit coupling, which is left out, narrows the least direct gap by 0.13 eV, and may move the onsets by as much.", "The remaining notes are on the crystal's structure and ground state.", "An estimate puts this formula's other structure higher. It rests on a stored DFT result in the DFT code's r²SCAN, shifted by a fit to the scale of the DFT code's r²SCAN+rVV10. Only the shift depends on a structure that a learned potential relaxed."]}, "run_times": {"this_property": ["HSE06 single point with band energies (7 atoms, 75 k-points, bands at 3 k-points): 23 s on 16 vCPUs (AMD EPYC).", "r²SCAN+rVV10 single point with independent-particle optics, 2 runs (7 atoms, 6×6×6 k-mesh): 37 s (1 k-point for the optics, 12 empty bands) and 3.8 min (34 empty bands) on 4 vCPUs (AMD EPYC).", "Together these used 24 vCPU-minutes."]}}